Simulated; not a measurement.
{"property": "binding energies and charge levels of a defect pair", "host": "bixbyite Sc₂O₃", "formula": "Sc2O3", "space_group": "Ia-3", "defect": "F on a site of O next to N on a site of O", "symbol": "F_O–N_O", "method": "The defects' values and the gaps are calculated by DFT, and not measured. The main ones are the hybrid HSE06's, with PBE0's and r²SCAN's beside them where those were obtained. The program is the DFT code, a plane-wave PAW code, at 420 eV, with one mean-value k-point in each supercell. In every functional the cell is held at r²SCAN's lattice, and the host's sites and the distances between them are r²SCAN's. At each charge r²SCAN relaxed many starts in the small cell (sites, bonds made or broken, spins and random moves), and the best of those in the main cell. HSE06 then relaxed the best few at the charges that might be stable, with further starts where a carrier might settle on one atom. PBE0, whose gap is wider, relaxed HSE06's lowest states again. Charged cells have Kumagai and Oba's correction (Phys. Rev. B 89, 195205), by our own code, with the static permittivity. Band edges are the perfect crystal's in the same functional, a hybrid's from a coarse mesh plus r²SCAN's change to a fine one, and they aren't shifted to the measured gap. As a check of the size, r²SCAN's lowest structures were relaxed again in the large cell. There is no spin–orbit coupling, dispersion term or vibrational energy. Each run's spin is collinear and fixed. Open shells with no net spin were tried only on dangling bonds in a covalent crystal, or where some moments had turned over by themselves. Holes on separate anions were mostly tried only with parallel spins, so their net spin is undecided.", "known_error": "Against 60 measured levels of pairs, most of them in Si and none a deep one in an oxide, this method's HSE06 missed by 0.09 eV on average and by at most 0.42, so close levels or spins may be in the wrong order, and 14 of the 60 came out metastable or at or beyond a band's edge. Against 18 measured binding energies HSE06 missed by 0.21 eV on average and by at most 0.74, nearly always binding too strongly. Other functionals' values weren't checked against measurements. Levels in wide-gap oxides and nitrides are probably less sure, since they move with the share of exact exchange. The large cell moved about 95% of r²SCAN's levels and bindings by 0.09 eV or less, though it tends to move a layered host's further. Searching 61 defects again, with three times the random moves, found a lower state in HSE06 for 5 of them, by 0.2 to 0.5 eV, and at 7 of 183 stable charges.", "definitions": "The two parts are nearest neighbours of their kinds of site, and an interstitial lies beside its partner or on an atom beside it. A binding energy is the separate parts' energy less the pair's, so it's positive where they attract. At a fixed charge the parts share it in the cheapest way that their counted states allow, which may leave a hole (h⁺) or an electron (e⁻) to the crystal. At a given Fermi level each has its own stable charge, and electrons come and go at that level. A neutral defect is the lowest of its neutral state and its charged ones with their carriers given to the crystal, at the band's edge or self-trapped. Each charge has the lowest sites, shape and spin that were found for it, so a level may join states on unlike sites. Levels are thermodynamic. Stable charges, structures and unlabelled values are HSE06's. A level at or just beyond an edge is of a localised state, and may lie inside the real gap, above all where HSE06's is too narrow. Another functional's values are for the same charges, from its own valence band, and may lie outside its own gap. They're left out where no such state was obtained in it, or its lowest isn't counted. A state isn't counted if a carrier has over 30% of its weight spread on the far half of the atoms, so shallow, hydrogen-like levels are missing, and such a donor or acceptor shows as charged across the gap. Nor is one in which the host breaks down at an extreme charge, by joining its anions with more holes than the parts bring or by further atoms leaving their sites, though most that have a milder charge's shape do count, as do most pairs with v_O at +2. Such states weren't searched in full. A state's energy is its cell's less the perfect cell's, with its electrons exchanged at the valence band's top and no reservoir for its atoms. Its nearest atoms are in Å from its middle. An atom's moment is the spin in its share of the cell, which can be a neighbour's dangling bond's. A small v is a vacancy.", "notes_with_values_in_HSE06_unless_they_name_another_method": ["Some of these results are doubtful; see the notes after them."], "band_gap_eV": {"HSE06": 5.7, "PBE0": 6.45, "r2SCAN": 4.44}, "binding_energies": {"at_fixed_charge": [{"reaction": "F_O(+1) + N_O(+4) → F_O–N_O(+5)", "binding_eV": {"HSE06": -0.97, "PBE0": -0.98, "r2SCAN": -1.0, "r2SCAN_in_the_large_cell": -1.0}}, {"reaction": "F_O(+1) + N_O(+2) → F_O–N_O(+3)", "binding_eV": {"HSE06": -0.33, "PBE0": -0.33, "r2SCAN": -0.32, "r2SCAN_in_the_large_cell": -0.33}}, {"reaction": "F_O(+1) + N_O(+1) → F_O–N_O(+2)", "binding_eV": {"HSE06": -0.09, "PBE0": -0.09, "r2SCAN": -0.09, "r2SCAN_in_the_large_cell": -0.09}}, {"reaction": "F_O(+1) + N_O(0) → F_O–N_O(+1)", "binding_eV": {"HSE06": 0.1, "PBE0": 0.1, "r2SCAN": 0.1, "r2SCAN_in_the_large_cell": 0.09}}, {"reaction": "F_O(+1) + N_O(-1) → F_O–N_O(0)", "binding_eV": {"HSE06": 0.34, "PBE0": 0.34, "r2SCAN": 0.33, "r2SCAN_in_the_large_cell": 0.32}}, {"reaction": "F_O(0) + N_O(-1) → F_O–N_O(-1)", "binding_eV": {"HSE06": 0.05, "PBE0": 0.05, "r2SCAN": 0.05, "r2SCAN_in_the_large_cell": 0.05}}, {"reaction": "F_O(-1) + N_O(-1) → F_O–N_O(-2)", "binding_eV": {"HSE06": -0.21, "PBE0": -0.21, "r2SCAN": -0.2, "r2SCAN_in_the_large_cell": -0.19}}], "by_fermi_level_in_HSE06": [{"fermi_level": "the host's own trapped hole's", "reaction": "F_O(+1) + N_O(+4) → F_O–N_O(+5)", "binding_eV": {"HSE06": -0.97}}, {"fermi_level": "mid-gap", "reaction": "F_O(+1) + N_O(-1) → F_O–N_O(0)", "binding_eV": {"HSE06": 0.34}}, {"fermi_level": "the conduction band's bottom", "reaction": "F_O(-1) + N_O(-1) → F_O–N_O(-2)", "binding_eV": {"HSE06": -0.21}}], "between_neutral_defects_in_HSE06": {"binding_eV": {"HSE06": 3.43}, "with_their_carriers_in_the_crystal": []}, "further_apart_in_r2SCAN": {"charge": 0, "about": "Some pairings beyond nearest neighbours, on the nearest pair's kinds of site, each relaxed once at its spin, with no search. A negative energy means that it's bound more strongly.", "pairings": [{"sites_apart_Å": 3.64, "energy_above_the_nearest_pair_eV": {"r2SCAN": 0.07}}, {"sites_apart_Å": 3.99, "energy_above_the_nearest_pair_eV": {"r2SCAN": 0.02}}, {"sites_apart_Å": 4.2, "energy_above_the_nearest_pair_eV": {"r2SCAN": 0.02}}, {"sites_apart_Å": 4.24, "energy_above_the_nearest_pair_eV": {"r2SCAN": -0.01}}, {"sites_apart_Å": 4.34, "energy_above_the_nearest_pair_eV": {"r2SCAN": 0.12}}, {"sites_apart_Å": 4.48, "energy_above_the_nearest_pair_eV": {"r2SCAN": 0.15}}]}}, "stable_charges_in_HSE06": [5, 3, 2, 1, 0, -1, -2], "charge_transition_levels": [{"transition": "(+5/+3)", "above_valence_band_eV": {"HSE06": 0.98, "PBE0": 1.35, "r2SCAN": 0.16, "r2SCAN_in_the_large_cell": 0.2}, "below_conduction_band_in_HSE06_eV": 4.72}, {"transition": "(+3/+2)", "above_valence_band_eV": {"HSE06": 1.63, "PBE0": 2.01, "r2SCAN": 0.85, "r2SCAN_in_the_large_cell": 0.88}, "below_conduction_band_in_HSE06_eV": 4.07}, {"transition": "(+2/+1)", "above_valence_band_eV": {"HSE06": 1.68, "PBE0": 2.05, "r2SCAN": 0.77, "r2SCAN_in_the_large_cell": 0.8}, "below_conduction_band_in_HSE06_eV": 4.02}, {"transition": "(+1/0)", "above_valence_band_eV": {"HSE06": 1.95, "PBE0": 2.34, "r2SCAN": 1.22, "r2SCAN_in_the_large_cell": 1.23}, "below_conduction_band_in_HSE06_eV": 3.74}, {"transition": "(0/-1)", "above_valence_band_eV": {"HSE06": 5.57, "PBE0": 5.96, "r2SCAN": 4.7, "r2SCAN_in_the_large_cell": 4.71}, "below_conduction_band_in_HSE06_eV": 0.13}, {"transition": "(-1/-2)", "above_valence_band_eV": {"HSE06": 5.64, "PBE0": 6.03, "r2SCAN": 4.81, "r2SCAN_in_the_large_cell": 4.79}, "below_conduction_band_in_HSE06_eV": 0.06}], "levels_of_metastable_charges_between": [{"transition": "(+5/+4)", "above_valence_band_eV": {"HSE06": 1.06, "r2SCAN": 0.12}, "below_conduction_band_in_HSE06_eV": 4.63}, {"transition": "(+4/+3)", "above_valence_band_eV": {"HSE06": 0.9, "r2SCAN": 0.19}, "below_conduction_band_in_HSE06_eV": 4.8}], "parts_alone": {"F_O": {"stable_charges_in_HSE06": [1, 0, -1], "charge_transition_levels": [{"transition": "(+1/0)", "above_valence_band_eV": {"HSE06": 5.28, "PBE0": 5.67, "r2SCAN": 4.42, "r2SCAN_in_the_large_cell": 4.43}, "below_conduction_band_in_HSE06_eV": 0.42}, {"transition": "(0/-1)", "above_valence_band_eV": {"HSE06": 5.38, "PBE0": 5.77, "r2SCAN": 4.56, "r2SCAN_in_the_large_cell": 4.55}, "below_conduction_band_in_HSE06_eV": 0.32}]}, "N_O": {"stable_charges_in_HSE06": [4, 2, 0, -1], "charge_transition_levels": [{"transition": "(+4/+2)", "above_valence_band_eV": {"HSE06": 1.3, "PBE0": 1.68, "r2SCAN": 0.5, "r2SCAN_in_the_large_cell": 0.53}, "below_conduction_band_in_HSE06_eV": 4.39}, {"transition": "(+2/0)", "above_valence_band_eV": {"HSE06": 1.87, "PBE0": 2.25, "r2SCAN": 1.02, "r2SCAN_in_the_large_cell": 1.05}, "below_conduction_band_in_HSE06_eV": 3.83}, {"transition": "(0/-1)", "above_valence_band_eV": {"HSE06": 2.19, "PBE0": 2.58, "r2SCAN": 1.45, "r2SCAN_in_the_large_cell": 1.45}, "below_conduction_band_in_HSE06_eV": 3.51}], "levels_of_metastable_charges_between": [{"transition": "(+4/+3)", "above_valence_band_eV": {"HSE06": 1.45, "PBE0": 1.83, "r2SCAN": 0.55, "r2SCAN_in_the_large_cell": 0.59}, "below_conduction_band_in_HSE06_eV": 4.25}, {"transition": "(+3/+2)", "above_valence_band_eV": {"HSE06": 1.15, "PBE0": 1.53, "r2SCAN": 0.44, "r2SCAN_in_the_large_cell": 0.48}, "below_conduction_band_in_HSE06_eV": 4.54}, {"transition": "(+2/+1)", "above_valence_band_eV": {"HSE06": 1.87, "PBE0": 2.25, "r2SCAN": 1.09, "r2SCAN_in_the_large_cell": 1.11}, "below_conduction_band_in_HSE06_eV": 3.83}, {"transition": "(+1/0)", "above_valence_band_eV": {"HSE06": 1.87, "PBE0": 2.24, "r2SCAN": 0.96, "r2SCAN_in_the_large_cell": 0.99}, "below_conduction_band_in_HSE06_eV": 3.83}]}}, "states": [{"method": "HSE06", "charge": 5, "stable_for_fermi_levels_eV": [0.0, 0.98], "net_spin_μB": 1, "structure": "One O lies between the sites, with 1 N at 1.32 Å, 3 Sc at 2.13 to 2.52 Å and 3 O at 2.17 to 2.70 Å. One F lies on a 4-fold site of O, with 4 Sc at 2.13 to 2.32 Å and 5 O at 2.64 to 2.75 Å. One N lies between the sites, with 2 O at 1.32 to 1.35 Å and 4 Sc at 2.30 to 2.84 Å. A 4-fold site of O is empty, 1.07 Å from the O, 5.74 Å from the F and 2.36 Å from the N. A 4-fold site of O is empty, 2.26 Å from the O, 3.46 Å from the F and 1.35 Å from the N. The two empty sites are 3.23 Å apart. Its largest moments, in μB, are 0.58 on N, 0.20 on O and 0.13 on O.", "energy_eV": {"HSE06": -63.261}, "of_which_Kumagai_Oba_correction_eV": 2.448, "nearest_atoms": ["O -0.44 -1.29 -0.45", "F 0.48 3.08 1.67", "N 0.42 -0.49 0.14", "O 0.82 -1.06 1.30", "Sc -0.62 2.15 0.09", "Sc -0.52 -0.32 -2.34", "Sc -0.43 -3.08 0.88", "Sc -0.44 4.61 3.00", "Sc 2.15 2.37 3.01", "Sc -2.56 -0.33 0.52", "Sc 2.70 -0.45 0.47", "Sc 1.77 4.54 0.41", "Sc 2.17 1.79 -2.13", "Sc -3.09 -2.65 -2.20", "O -3.80 -1.43 -0.68", "O 0.96 3.01 -0.93", "O -1.70 0.89 -1.08", "O 3.45 0.99 -0.73", "O -1.76 -1.71 1.86", "O 0.91 3.57 4.26", "O -1.77 -1.42 -3.34", "O 0.59 1.04 -3.25", "O 1.00 5.73 1.94", "O 3.16 3.53 1.55", "O -1.37 1.04 1.65", "O 0.45 -3.93 -0.72"], "next_state_found": {"method": "HSE06", "higher_by_eV": {"HSE06": 0.11}, "net_spin_μB": 1, "structure": "One O lies between the sites, with 1 N at 1.31 Å, 3 Sc at 2.17 to 2.51 Å and 4 O at 2.18 to 2.77 Å. One N lies between the sites, with 2 O at 1.31 to 1.35 Å and 4 Sc at 2.29 to 2.82 Å. One F lies on a 4-fold site of O, with 4 Sc at 2.18 to 2.31 Å and 5 O at 2.68 to 2.75 Å. A 4-fold site of O is empty, 2.30 Å from the O, 1.38 Å from the N and 3.16 Å from the F. A 4-fold site of O is empty, 1.06 Å from the O, 2.35 Å from the N and 5.85 Å from the F. The two empty sites are 3.19 Å apart. Its largest moments, in μB, are 0.57 on N, 0.21 on O and 0.13 on O."}}, {"method": "HSE06", "charge": 4, "stable_for_fermi_levels_eV": null, "net_spin_μB": 2, "structure": "One F lies on a 4-fold site of O, with 4 Sc at 2.14 to 2.32 Å and 5 O at 2.64 to 2.76 Å. One N lies 0.90 Å from a 4-fold site of O, with 1 O at 1.25 Å and 3 Sc at 2.28 to 2.51 Å. Those two atoms are 3.53 Å apart. Of the host's other atoms, these have drawn apart: Sc–O from 2.16 to 3.07 Å. Its largest moments, in μB, are 1.26 on N and 0.53 on O.", "energy_eV": {"HSE06": -62.2}, "of_which_Kumagai_Oba_correction_eV": 1.619}, {"method": "HSE06", "charge": 3, "stable_for_fermi_levels_eV": [0.98, 1.63], "net_spin_μB": 1, "structure": "One F lies on a 4-fold site of O, with 4 Sc at 2.17 to 2.31 Å and 5 O at 2.64 to 2.76 Å. One N lies 0.74 Å from a 4-fold site of O, with 1 O at 1.36 Å and 3 Sc at 2.11 to 2.41 Å. Those two atoms are 3.47 Å apart. Of the host's other atoms, these have drawn apart: Sc–O from 2.16 to 3.07 Å. Its largest moments, in μB, are 0.68 on N and 0.24 on O.", "energy_eV": {"HSE06": -61.301}, "of_which_Kumagai_Oba_correction_eV": 0.869, "nearest_atoms": ["F -0.12 1.50 0.86", "N 0.12 -1.50 -0.86", "O 0.11 -2.40 0.16", "Sc 2.11 -1.98 -0.35", "Sc -1.19 0.47 -0.73", "Sc -1.04 3.03 2.20", "Sc 1.56 0.80 2.20", "Sc 1.16 2.97 -0.39", "Sc -1.10 -2.05 -2.87", "O 0.37 1.49 -1.74", "O 0.31 2.00 3.46", "O 2.57 1.97 0.75", "O 0.40 4.17 1.16", "O -1.99 -0.53 0.84", "O -2.41 -0.69 -1.88", "O -2.01 -3.40 -1.54"], "next_state_found": {"method": "HSE06", "higher_by_eV": {"HSE06": 0.02}, "net_spin_μB": 1, "structure": "One N lies 0.74 Å from a 4-fold site of O, with 1 O at 1.36 Å and 3 Sc at 2.11 to 2.49 Å. One F lies on a 4-fold site of O, with 4 Sc at 2.17 to 2.33 Å and 5 O at 2.65 to 2.78 Å. Those two atoms are 3.23 Å apart. Of the host's other atoms, these have drawn apart: Sc–O from 2.16 to 3.08 Å. Its largest moments, in μB, are 0.68 on N and 0.24 on O."}}, {"method": "HSE06", "charge": 2, "stable_for_fermi_levels_eV": [1.63, 1.68], "net_spin_μB": 0, "structure": "One F lies on a 4-fold site of O, with 4 Sc at 2.17 to 2.35 Å, 4 O at 2.69 to 2.74 Å and 1 N at 2.78 Å. One N lies 0.64 Å from a 4-fold site of O, with 1 O at 1.53 Å and 4 Sc at 2.09 to 2.89 Å. Those two atoms are 2.78 Å apart. Of the host's other atoms, these have drawn apart: Sc–O from 2.16 to 3.06 Å.", "energy_eV": {"HSE06": -59.671}, "of_which_Kumagai_Oba_correction_eV": 0.381, "nearest_atoms": ["F -0.47 -1.26 -0.35", "N 0.47 1.26 0.35", "O 1.61 1.24 1.38", "Sc 1.06 3.19 0.89", "Sc -1.43 -2.32 -1.98", "Sc -1.39 0.27 1.06", "Sc 0.87 0.22 -1.58", "Sc 1.17 -1.96 0.99", "O 0.01 -1.10 -2.99", "O -0.09 -0.83 2.32", "O -2.29 -3.30 -0.39", "O 2.23 -0.85 -0.50", "Sc -1.42 2.75 -1.24"], "next_state_found": {"method": "HSE06", "higher_by_eV": {"HSE06": 0.04}, "net_spin_μB": 0, "structure": "One F lies on a 4-fold site of O, with 4 Sc at 2.16 to 2.31 Å and 5 O at 2.67 to 2.79 Å. One N lies 0.65 Å from a 4-fold site of O, with 1 O at 1.53 Å and 4 Sc at 2.06 to 2.88 Å. Those two atoms are 3.31 Å apart. Of the host's other atoms, these have drawn apart: Sc–O from 2.16 to 3.03 Å."}}, {"method": "HSE06", "charge": 1, "stable_for_fermi_levels_eV": [1.68, 1.95], "net_spin_μB": 1, "structure": "One F lies on a 4-fold site of O, with 4 Sc at 2.16 to 2.37 Å, 4 O at 2.70 to 2.72 Å and 1 N at 2.78 Å. One N lies on a 4-fold site of O, with 4 Sc at 2.14 to 2.36 Å and 2 O at 2.73 to 2.76 Å. Those two atoms are 2.78 Å apart. Its largest moments, in μB, are 0.82 on N.", "energy_eV": {"HSE06": -57.993}, "of_which_Kumagai_Oba_correction_eV": 0.103, "nearest_atoms": ["F -0.30 -1.35 -0.19", "N 0.30 1.35 0.19", "Sc 1.00 0.17 -1.46", "Sc 1.27 3.02 1.09", "Sc -1.27 -2.38 -1.81", "Sc -1.27 0.22 1.17", "Sc 1.34 -1.98 1.17", "Sc -1.23 2.66 -1.04", "O 0.17 -1.16 -2.84", "O 0.09 -0.79 2.43", "O -2.13 -3.35 -0.22", "O 2.37 -0.82 -0.28", "O 2.31 1.46 2.03", "O -0.24 1.55 -2.51", "O -2.46 1.10 -0.29", "O 0.08 4.11 -0.30"], "next_state_found": {"method": "HSE06", "higher_by_eV": {"HSE06": 0.06}, "net_spin_μB": 1, "structure": "One F lies on a 4-fold site of O, with 4 Sc at 2.18 to 2.30 Å and 5 O at 2.68 to 2.79 Å. One N lies on a 4-fold site of O, with 4 Sc at 2.12 to 2.32 Å and 1 O at 2.73 Å. Those two atoms are 3.23 Å apart. Its largest moments, in μB, are 0.81 on N."}}, {"method": "HSE06", "charge": 0, "stable_for_fermi_levels_eV": [1.95, 5.57], "net_spin_μB": 0, "structure": "One F lies on a 4-fold site of O, with 4 Sc at 2.15 to 2.33 Å and 4 O at 2.71 to 2.76 Å. One N lies on a 4-fold site of O, with 4 Sc at 2.03 to 2.09 Å. Those two atoms are 2.80 Å apart.", "energy_eV": {"HSE06": -56.042}, "of_which_Kumagai_Oba_correction_eV": 0, "nearest_atoms": ["F -1.38 -0.22 0.05", "N 1.38 0.22 -0.05", "Sc 0.00 1.22 -1.15", "Sc 0.40 -0.92 1.37", "Sc 2.69 1.18 1.27", "Sc 2.69 -1.24 -0.78", "Sc -2.26 -1.33 -1.57", "Sc -2.23 1.28 1.41", "O -0.82 -0.11 -2.60", "O -0.89 0.26 2.67", "O -3.12 -2.32 0.01", "O 1.34 -2.49 0.41", "O -0.82 2.46 0.38", "O 1.81 -0.20 2.66", "O 4.14 -0.10 0.38", "O 1.43 2.17 -2.24"], "next_state_found": {"method": "HSE06", "higher_by_eV": {"HSE06": 0.06}, "net_spin_μB": 0, "structure": "One F lies on a 4-fold site of O, with 4 Sc at 2.18 to 2.32 Å and 5 O at 2.68 to 2.77 Å. One N lies on a 4-fold site of O, with 4 Sc at 2.04 to 2.12 Å. Those two atoms are 3.25 Å apart."}}, {"method": "HSE06", "charge": -1, "stable_for_fermi_levels_eV": [5.57, 5.64], "net_spin_μB": 1, "structure": "One F lies on a 4-fold site of O, with 4 Sc at 2.12 to 2.58 Å and 3 O at 2.69 to 2.75 Å. One N lies on a 4-fold site of O, with 4 Sc at 2.02 to 2.15 Å. Those two atoms are 2.84 Å apart. Its largest moments, in μB, are 0.25 on Sc.", "energy_eV": {"HSE06": -50.473}, "of_which_Kumagai_Oba_correction_eV": 0.078, "nearest_atoms": ["F -1.41 -0.19 0.02", "N 1.41 0.19 -0.02", "Sc 0.04 1.19 -1.12", "Sc 2.71 -1.25 -0.78", "Sc 2.72 1.18 1.27", "Sc -2.23 -1.34 -1.57", "Sc 0.52 -1.02 1.51", "Sc -2.17 1.27 1.41", "O -0.79 -0.13 -2.60", "O -3.11 -2.34 0.01", "O 1.36 -2.52 0.35", "O -0.79 2.46 0.39", "O -0.83 0.23 2.68", "O 1.94 -0.07 2.69", "O 4.18 -0.10 0.37", "O 1.46 2.15 -2.22"], "next_state_found": {"method": "HSE06", "higher_by_eV": {"HSE06": 0.09}, "net_spin_μB": 1, "structure": "One F lies on a 4-fold site of O, with 4 Sc at 2.10 to 2.37 Å and 3 O at 2.67 to 2.72 Å. One N lies on a 4-fold site of O, with 4 Sc at 2.02 to 2.09 Å. Those two atoms are 2.86 Å apart. Its largest moments, in μB, are 0.22 on Sc and 0.13 on Sc."}}, {"method": "HSE06", "charge": -2, "stable_for_fermi_levels_eV": [5.64, 5.7], "net_spin_μB": 0, "structure": "One F lies on a 4-fold site of O, with 4 Sc at 2.11 to 2.72 Å and 2 O at 2.68 to 2.73 Å. One N lies on a 4-fold site of O, with 4 Sc at 2.01 to 2.21 Å. Those two atoms are 2.90 Å apart.", "energy_eV": {"HSE06": -44.833}, "of_which_Kumagai_Oba_correction_eV": 0.36, "nearest_atoms": ["F -1.44 -0.17 0.00", "N 1.44 0.17 0.00", "Sc 0.06 1.15 -1.09", "Sc 2.73 1.16 1.28", "Sc 2.73 -1.27 -0.76", "Sc -2.21 -1.36 -1.56", "Sc -2.15 1.25 1.43", "Sc 0.58 -1.10 1.59", "O -0.77 -0.15 -2.59", "O 1.37 -2.54 0.33", "O -0.77 2.44 0.42", "O -3.09 -2.36 0.02", "O 1.99 -0.05 2.72", "O -0.81 0.22 2.70", "O 4.21 -0.12 0.39", "O 1.49 2.12 -2.20"], "next_state_found": {"method": "HSE06", "higher_by_eV": {"HSE06": 0.11}, "net_spin_μB": 0, "structure": "One F lies on a 4-fold site of O, with 4 Sc at 2.12 to 2.27 Å and 3 O at 2.61 to 2.70 Å. One N lies on a 4-fold site of O, with 4 Sc at 2.04 to 2.12 Å. Those two atoms are 3.15 Å apart."}}, {"method": "HSE06", "charge": -3, "stable_for_fermi_levels_eV": null, "net_spin_μB": 1, "structure": "One F lies between the sites, with 4 Sc at 2.14 to 2.26 Å and 5 O at 2.38 to 2.48 Å. One N lies on a 4-fold site of O, with 4 Sc at 2.05 to 2.11 Å. A 4-fold site of O is empty, 2.20 Å from the F and 5.23 Å from the N. Those two atoms are 3.50 Å apart. Its largest moments, in μB, are 0.27 on Sc and 0.10 on Sc.", "energy_eV": {"HSE06": -38.586}, "of_which_Kumagai_Oba_correction_eV": 0.816}, {"method": "HSE06", "charge": -4, "stable_for_fermi_levels_eV": null, "net_spin_μB": 0, "structure": "One F lies on a 4-fold site of O, with 4 Sc at 2.16 to 2.57 Å, 3 O at 2.71 to 2.79 Å and 1 N at 2.73 Å. One N lies on a 4-fold site of O, with 4 Sc at 2.05 to 2.10 Å. Those two atoms are 2.73 Å apart.", "energy_eV": {"HSE06": -33.435}, "of_which_Kumagai_Oba_correction_eV": 1.239}], "search": {"charges_tried": [-6, -5, -4, -3, -2, -1, 0, 1, 2, 3, 4, 5, 6, 7, 8], "r2SCAN_relaxations_in_the_small_cell": 831, "r2SCAN_relaxations_in_the_main_cell": 104, "HSE06_relaxations": 40}, "host_crystal": {"lattice": "relaxed in r²SCAN", "primitive_cell_Å": ["4.9176 4.9176 4.9176", "4.9176 -4.9176 -4.9176", "-4.9176 4.9176 -4.9176"], "atoms_Å": ["Sc 0.0000 0.0000 0.0000", "Sc 0.0000 4.9176 0.0000", "Sc 0.0000 0.0000 -4.9176", "Sc 4.9176 0.0000 0.0000", "Sc -2.1054 4.9176 -2.4588", "Sc 7.0231 0.0000 -2.4588", "Sc 2.1054 0.0000 -2.4588", "Sc 2.8122 4.9176 -2.4588", "Sc 2.4588 2.8122 0.0000", "Sc 2.4588 2.1054 -4.9176", "Sc 7.3764 2.1054 0.0000", "Sc -2.4588 2.8122 -4.9176", "Sc 0.0000 2.4588 -7.0231", "Sc 4.9176 2.4588 2.1054", "Sc 4.9176 2.4588 -2.8122", "Sc 0.0000 2.4588 -2.1054", "O 0.9392 1.3915 -3.6275", "O 3.9784 3.5261 -1.2901", "O -0.9392 3.5261 -3.6275", "O 5.8568 1.3915 -1.2901", "O 0.9392 8.4438 -1.2901", "O 3.9784 -3.5261 -3.6275", "O -0.9392 6.3091 -1.2901", "O 5.8568 -1.3915 -3.6275", "O 1.2901 5.8568 -3.5261", "O 3.6275 -0.9392 -1.3915", "O 1.2901 3.9784 -1.3915", "O 3.6275 0.9392 -3.5261", "O 3.6275 5.8568 3.5261", "O 1.2901 -0.9392 -8.4438", "O 3.6275 3.9784 1.3915", "O 1.2901 0.9392 -6.3091", "O 1.3915 6.2077 0.9392", "O 3.5261 -1.2901 -5.8568", "O 3.5261 6.2077 -0.9392", "O 1.3915 -1.2901 -3.9784", "O 3.5261 3.6275 -3.9784", "O 1.3915 1.2901 -0.9392", "O 1.3915 3.6275 -5.8568", "O 3.5261 1.2901 0.9392"], "static_permittivity_in_r2SCAN_xx_yy_zz": [15.6, 15.6, 15.6], "supercells": {"small": {"atoms": 80, "nearest_image_Å": 9.8}, "main": {"atoms": 160, "nearest_image_Å": 13.9, "matrix": [[1, 2, 1], [-2, -1, -1], [-1, 0, 1]], "k_point": [-0.02, -0.23, 0.5]}, "large": {"atoms": 320, "nearest_image_Å": 17}}}, "notes_on_the_results": {"notes_with_values_in_HSE06_unless_they_name_another_method": ["F_O–N_O(+5) has more of the host's atoms off their sites than at 0, so its further carriers may be held by the rearranged host as much as by the defect.", "In HSE06 the host traps a hole by itself, 0.19 eV from the band's edge, so a further one that a defect holds no more than 0.05 eV deeper isn't counted."]}, "run_times": ["search of many r²SCAN relaxations, four at a time, in the small cell, 18 runs (80 atoms): 705 to 3,381 s each on 16 vCPUs (AMD EPYC, Intel Xeon).", "r²SCAN relaxation, in the main cell, 113 runs: 52 to 380 s each on 8 vCPUs (AMD EPYC, Intel Xeon).", "HSE06 band edges, in the primitive cell (40 atoms): 11 s on 32 vCPUs (AMD EPYC).", "r²SCAN band edges, in the primitive cell, 2 runs (40 atoms): 11 to 17 s each on 32 vCPUs (AMD EPYC).", "HSE06 relaxation, in the main cell, 41 runs: 6 to 32 s each on one H100.", "r²SCAN relaxation, in the large cell, 11 runs: 5 to 20 s each on one H100.", "PBE0 relaxation, in the main cell, 11 runs: 6 to 11 s each on one H100.", "PBE0 band edges, in the primitive cell (40 atoms): 13 s on 32 vCPUs (AMD EPYC)."]}